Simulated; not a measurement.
{"formula": "Cu(PF6)F", "space_group": "Imma", "property": "infrared spectrum", "method": {"name": "r²SCAN, from the harmonic vibrations at Γ and the Born charges, with those charges from Berry phases, and with the electronic permittivity in HSE06", "program": "dft", "known_error": "In our tests of r²SCAN on 200 measured infrared and Raman lines of 41 crystals, half of the frequencies were within 1.6% and nine in ten within 7%, soft ones worst, but no intensity was compared with a measurement; none of those tests was on a magnet."}, "notes": ["In our tests HSE06's electronic permittivity was 5% below the measured one in MnO, and 7 to 25% below PBEsol+U's in four oxides.", "By symmetry, the optical modes are 6Ag + 4B1g + 5B2g + 6B3g, seen in Raman spectra alone; 9B1u + 8B2u + 7B3u, seen in infrared spectra alone; and 6Au, seen in neither.", "Only a few kinds of bond are examined in naming a mode's motion, so it may also stretch others.", "The lines are at their harmonic, transverse frequencies. Stability away from Γ wasn't calculated. Intensities are areas, averaged over directions and for a mole of the formula as it's written. A relative one has the largest as 100, and is null where symmetry forbids the line. Brackets give the direction of the field that is absorbed. Only the main shares of the kinetic energy are given.", "The remaining notes are on the crystal's structure and ground state.", "r²SCAN can choose the wrong magnetic order, or give one to a crystal that really has none."], "caution": "The crystal's structure or ground state is in some doubt; see the notes after the results.", "values": {"infrared_active_lines": 24, "strongest_line_cm-1": 732, "its_intensity_km_per_mol": 850, "total_intensity_km_per_mol": 2923, "highest_polar_longitudinal_frequency_cm-1": 990, "lines": [{"frequency_cm-1": 54, "symmetry": "B1g", "relative_intensity": null, "raman_active": true, "kinetic_energy": "F 100%", "motion": "turns PF₆ groups"}, {"frequency_cm-1": 54, "symmetry": "B2u (∥ b)", "relative_intensity": 2, "raman_active": false, "kinetic_energy": "F 63%, Cu 20%, P 17%", "motion": "shifts PF₆ groups"}, {"frequency_cm-1": 63, "symmetry": "B2g", "relative_intensity": null, "raman_active": true, "kinetic_energy": "F 100%", "motion": "turns PF₆ groups"}, {"frequency_cm-1": 73, "symmetry": "B1u (∥ c)", "relative_intensity": 0, "raman_active": false, "kinetic_energy": "F 65%, P 18%, Cu 17%", "motion": "shifts PF₆ groups"}, {"frequency_cm-1": 87, "symmetry": "Au", "relative_intensity": null, "raman_active": false, "kinetic_energy": "F 71%, P 22%", "motion": "shifts PF₆ groups"}, {"frequency_cm-1": 95, "symmetry": "B3g", "relative_intensity": null, "raman_active": true, "kinetic_energy": "F 100%", "motion": "turns PF₆ groups"}, {"frequency_cm-1": 108, "symmetry": "B1g", "relative_intensity": null, "raman_active": true, "kinetic_energy": "F 100%", "motion": "turns PF₆ groups"}, {"frequency_cm-1": 113, "symmetry": "Ag", "relative_intensity": null, "raman_active": true, "kinetic_energy": "F 100%", "motion": "turns PF₆ groups"}, {"frequency_cm-1": 115, "symmetry": "B3u (∥ a)", "relative_intensity": 1, "raman_active": false, "kinetic_energy": "Cu 52%, F 41%"}, {"frequency_cm-1": 132, "symmetry": "Au", "relative_intensity": null, "raman_active": false, "kinetic_energy": "Cu 90%"}, {"frequency_cm-1": 146, "symmetry": "B3u (∥ a)", "relative_intensity": 5, "raman_active": false, "kinetic_energy": "Cu 93%"}, {"frequency_cm-1": 154, "symmetry": "B2g", "relative_intensity": null, "raman_active": true, "kinetic_energy": "F 100%", "motion": "turns PF₆ groups"}, {"frequency_cm-1": 163, "symmetry": "B3g", "relative_intensity": null, "raman_active": true, "kinetic_energy": "F 100%"}, {"frequency_cm-1": 175, "symmetry": "B2u (∥ b)", "relative_intensity": 20, "raman_active": false, "kinetic_energy": "Cu 48%, F 45%", "motion": "stretches Cu–F"}, {"frequency_cm-1": 190, "symmetry": "B1u (∥ c)", "relative_intensity": 2, "raman_active": false, "kinetic_energy": "F 64%, Cu 27%"}, {"frequency_cm-1": 210, "symmetry": "B1u (∥ c)", "relative_intensity": 6, "raman_active": false, "kinetic_energy": "Cu 65%, F 34%"}, {"frequency_cm-1": 220, "symmetry": "B2u (∥ b)", "relative_intensity": 2, "raman_active": false, "kinetic_energy": "F 94%"}, {"frequency_cm-1": 280, "symmetry": "Au", "relative_intensity": null, "raman_active": false, "kinetic_energy": "F 100%", "motion": "bends PF₆ groups"}, {"frequency_cm-1": 284, "symmetry": "Ag", "relative_intensity": null, "raman_active": true, "kinetic_energy": "F 100%"}, {"frequency_cm-1": 292, "symmetry": "B3u (∥ a)", "relative_intensity": 0, "raman_active": false, "kinetic_energy": "F 100%", "motion": "bends PF₆ groups"}, {"frequency_cm-1": 306, "symmetry": "B2u (∥ b)", "relative_intensity": 2, "raman_active": false, "kinetic_energy": "F 99%", "motion": "bends PF₆ groups"}, {"frequency_cm-1": 310, "symmetry": "B1u (∥ c)", "relative_intensity": 0, "raman_active": false, "kinetic_energy": "F 98%", "motion": "bends PF₆ groups"}, {"frequency_cm-1": 342, "symmetry": "B3u (∥ a)", "relative_intensity": 2, "raman_active": false, "kinetic_energy": "F 97%", "motion": "bends PF₆ groups"}, {"frequency_cm-1": 346, "symmetry": "Au", "relative_intensity": null, "raman_active": false, "kinetic_energy": "F 99%", "motion": "bends PF₆ groups"}, {"frequency_cm-1": 425, "symmetry": "B3g", "relative_intensity": null, "raman_active": true, "kinetic_energy": "F 100%", "motion": "bends PF₆ groups"}, {"frequency_cm-1": 434, "symmetry": "Ag", "relative_intensity": null, "raman_active": true, "kinetic_energy": "F 100%", "motion": "bends PF₆ groups"}, {"frequency_cm-1": 446, "symmetry": "B1u (∥ c)", "relative_intensity": 2, "raman_active": false, "kinetic_energy": "Cu 59%, F 41%", "motion": "stretches Cu–F"}, {"frequency_cm-1": 456, "symmetry": "B1g", "relative_intensity": null, "raman_active": true, "kinetic_energy": "F 100%", "motion": "stretches P–F antisymmetrically"}, {"frequency_cm-1": 478, "symmetry": "B1g", "relative_intensity": null, "raman_active": true, "kinetic_energy": "F 100%", "motion": "bends PF₆ groups"}, {"frequency_cm-1": 478, "symmetry": "B3g", "relative_intensity": null, "raman_active": true, "kinetic_energy": "F 100%", "motion": "bends PF₆ groups"}, {"frequency_cm-1": 479, "symmetry": "B2g", "relative_intensity": null, "raman_active": true, "kinetic_energy": "F 100%", "motion": "bends PF₆ groups"}, {"frequency_cm-1": 484, "symmetry": "Ag", "relative_intensity": null, "raman_active": true, "kinetic_energy": "F 100%", "motion": "bends PF₆ groups"}, {"frequency_cm-1": 508, "symmetry": "B2g", "relative_intensity": null, "raman_active": true, "kinetic_energy": "F 100%", "motion": "stretches P–F antisymmetrically"}, {"frequency_cm-1": 536, "symmetry": "B1u (∥ c)", "relative_intensity": 11, "raman_active": false, "kinetic_energy": "F 80%, P 20%", "motion": "bends PF₆ groups"}, {"frequency_cm-1": 541, "symmetry": "B2u (∥ b)", "relative_intensity": 0, "raman_active": false, "kinetic_energy": "F 82%, P 18%", "motion": "bends PF₆ groups"}, {"frequency_cm-1": 549, "symmetry": "B2u (∥ b)", "relative_intensity": 3, "raman_active": false, "kinetic_energy": "F 80%, P 19%", "motion": "bends PF₆ groups"}, {"frequency_cm-1": 553, "symmetry": "B1u (∥ c)", "relative_intensity": 0, "raman_active": false, "kinetic_energy": "F 81%, P 18%", "motion": "bends PF₆ groups"}, {"frequency_cm-1": 560, "symmetry": "B3u (∥ a)", "relative_intensity": 4, "raman_active": false, "kinetic_energy": "F 80%, P 19%", "motion": "bends PF₆ groups"}, {"frequency_cm-1": 563, "symmetry": "Au", "relative_intensity": null, "raman_active": false, "kinetic_energy": "F 85%", "motion": "bends PF₆ groups"}, {"frequency_cm-1": 567, "symmetry": "B3g", "relative_intensity": null, "raman_active": true, "kinetic_energy": "F 100%", "motion": "stretches P–F antisymmetrically"}, {"frequency_cm-1": 590, "symmetry": "Ag", "relative_intensity": null, "raman_active": true, "kinetic_energy": "F 100%", "motion": "stretches P–F antisymmetrically"}, {"frequency_cm-1": 607, "symmetry": "B2g", "relative_intensity": null, "raman_active": true, "kinetic_energy": "F 100%", "motion": "stretches Cu–F"}, {"frequency_cm-1": 612, "symmetry": "B3u (∥ a)", "relative_intensity": 41, "raman_active": false, "kinetic_energy": "F 76%, Cu 23%", "motion": "stretches Cu–F"}, {"frequency_cm-1": 732, "symmetry": "B2u (∥ b)", "relative_intensity": 100, "raman_active": false, "kinetic_energy": "P 62%, F 37%", "motion": "stretches P–F antisymmetrically"}, {"frequency_cm-1": 732, "symmetry": "B3u (∥ a)", "relative_intensity": 75, "raman_active": false, "kinetic_energy": "P 58%, F 41%", "motion": "stretches P–F antisymmetrically"}, {"frequency_cm-1": 734, "symmetry": "Au", "relative_intensity": null, "raman_active": false, "kinetic_energy": "P 63%, F 36%", "motion": "stretches P–F antisymmetrically"}, {"frequency_cm-1": 740, "symmetry": "B3g", "relative_intensity": null, "raman_active": true, "kinetic_energy": "F 100%", "motion": "stretches P–F symmetrically"}, {"frequency_cm-1": 743, "symmetry": "Ag", "relative_intensity": null, "raman_active": true, "kinetic_energy": "F 100%", "motion": "stretches P–F symmetrically"}, {"frequency_cm-1": 747, "symmetry": "B1u (∥ c)", "relative_intensity": 10, "raman_active": false, "kinetic_energy": "P 62%, F 37%", "motion": "stretches P–F antisymmetrically"}, {"frequency_cm-1": 927, "symmetry": "B1u (∥ c)", "relative_intensity": 55, "raman_active": false, "kinetic_energy": "P 57%, F 43%", "motion": "stretches P–F antisymmetrically"}, {"frequency_cm-1": 945, "symmetry": "B2u (∥ b)", "relative_intensity": 0, "raman_active": false, "kinetic_energy": "P 59%, F 41%", "motion": "stretches P–F antisymmetrically"}]}, "structure": {"cell": {"a": 6.822, "b": 10.379, "c": 6.583}, "sites": [["Cu", "4c", 0.25, 0.25, 0.25], ["P", "4a", 0, 0, 0], ["F", "4e", 0, 0.25, 0.3534], ["F", "8h", 0, -0.0212, 0.2372], ["F", "16j", 0.1704, 0.1106, 1.0235]], "relaxed_in": "r²SCAN", "starting_structure": "a calculated one from the Open Quantum Materials Database"}, "ground_state": {"method": "r²SCAN", "program": "dft", "energy_above_hull_meV_per_atom": 18, "magnetic_order": "antiferromagnetic"}, "notes_on_the_results": {"notes": ["The Born charges, as means over directions and each element's atoms, are 2.22 for Cu, 4.03 for P and −0.89 for F. A line's dipole needn't follow from the mean Born charges, since their principal values run from 1.77 to 2.73 for Cu and from −1.86 to −0.51 for F.", "The remaining notes are on the crystal's structure and ground state.", "The crystal's relaxation moved far from the starting structure.", "Without a U, the gap in r²SCAN of a compound with moments on an open d shell can be several times too narrow."]}, "run_times": {"this_property": ["r²SCAN finite-difference Γ-point phonons with their ground state (18 atoms, 72 k-points, spin-polarised): 5.6 min on 16 vCPUs (Intel Xeon).", "r²SCAN single point with Berry-phase polarisation, 18 runs (18 atoms, 5×5×5 k-mesh, spin-polarised): 13 to 72 s each on 16 vCPUs (Intel Xeon), summing to 10 min.", "HSE06 single point (18 atoms, 3×3×3 k-mesh, spin-polarised): 42 s on 16 vCPUs (Intel Xeon).", "HSE06 DFPT permittivity and Born charges with their ground state (18 atoms, 3×3×3 k-mesh, further k-points of its own for the field's response, spin-polarised): 3.8 min on 32 vCPUs (Intel Xeon).", "Together these used 6.4 vCPU-hours."]}}